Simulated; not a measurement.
{"series": "the step X–H + H₂O → X–OH + H₂ (X is the site's own atom), at the dangling bonds in a stack of HfO₂ on Ge(001)", "what_changes": "the site", "about": "These values are gathered from the members' own records, and the series may have further members that aren't given here. A pair of members is compared in the methods that have both. The methods disagree on it if two put it in opposite orders, each by more than any stated margin, and it's otherwise too close to tell if one is within that margin. Signs are counted likewise. A percentage is null where the mean size is within the margin. Agreement between methods doesn't show that they're right.", "quantities": [{"quantity": "the barrier from the start, in eV", "methods_and_checks": ["Plane-wave PAW DFT, with waves that fade out about a cutoff of 510 eV and end at 561, the one k-point (¼, ¼, ¼) and 0.01 eV of Gaussian smearing. A learned potential proposed each route, and r²SCAN and HSE06 each relaxed its ends and its elastic band, unless a member's note says otherwise. The other hybrids are single points on HSE06's path, and the other functionals on r²SCAN's. Each member has its own lowest route, so the partner atoms can differ, as well as what the series changes. A route has a start and an end. Each is this route's own local minimum, with the reactants or the products side by side, and their lowest form can lie well under it. Against 10 measured activation energies of H₂'s reaction with dangling bonds and of the H's loss, with zero-point terms, HSE06 was 0.35 eV off on average (16% of their size). That missed our marks, but beat predicting no change between like cases. The others' mean misses were: HISS 0.36 eV (17%), r²SCAN 0.39 eV (18%). At the Si and Ge of a channel, its barriers counted from H₂ in the gas were on average 0.33 eV too low (21%), and its energies to free an H atom 0.48 eV too high (18%). Some of the measured barriers count from H₂ dissolved in the oxide, which could move that first error by 0.1 eV (6%) either way. Those are all in Si, SiGe, SiC or SiO₂, and no other material's, passivant's or step's energy was checked."], "members": [{"member": "a dangling bond on Ge, backed by three Ge, at H107, 0.7 Å into the Ge from interface 2, the lower (001) face of Ge under HfO₂", "note": "In HSE06 and r²SCAN an atom over 5 Å away moves by over 0.4 Å between the ends, so the energies may include a change in the stack itself.", "HSE06": 1.52, "HISS": 1.74, "r²SCAN": 1.39, "r²SCAN+rVV10": 1.38, "RPBE": 1.06}, {"member": "a dangling bond on Ge, backed by two Ge and one O, at H105, 0.4 Å into the Ge from interface 2, the lower (001) face of Ge under HfO₂", "note": "In HSE06 and r²SCAN the program warned that an end may lie above its minimum, which would make the barrier from it too low. In HSE06 and r²SCAN an atom over 5 Å away moves by over 0.4 Å between the ends, so the energies may include a change in the stack itself. In HSE06 the path from the end has to climb at least 0.90 eV out of a well past the top, which is more than its barrier. So no rate is given that way. In HSE06 the path passes a well of at least 0.90 eV, so it is more than one step, and only one of its tops was climbed. In HSE06 the path dips at least 0.90 eV under its start on that side of the top, so the barrier from that dip is higher. In r²SCAN the path from the end has to climb at least 0.97 eV out of a well past the top, which is more than its barrier. So no rate is given that way. In r²SCAN the path passes a well of at least 0.97 eV, so it is more than one step, and only one of its tops was climbed. In r²SCAN the path dips at least 0.97 eV under its start on that side of the top, so the barrier from that dip is higher. The two paths differ in whether O116–Hf188, O150–Hf197 and Hf119–O192 change, so some of the functionals' spread may come from that.", "HSE06": 0.31, "HISS": 0.47, "r²SCAN": 0.13, "r²SCAN+rVV10": 0.14, "RPBE": 0.0}], "agreement": {"margin": 0.05, "all methods": {"on_each_member's_sign": {"agree": 1, "disagree": 0, "too_close_to_tell": 1}, "on_each_pair's_order": {"agree": 1, "disagree": 0}}, "HISS against HSE06": {"on_each_member's_sign": {"agree": 2, "disagree": 0}, "on_each_pair's_order": {"agree": 1, "disagree": 0}, "mean_difference": 0.19, "mean_absolute_difference_as_percent_of_the_mean_size": 20.8, "mean_absolute_difference_in_changes_between_members_as_percent_of_their_mean_size": 5.0}, "r²SCAN against HSE06": {"on_each_member's_sign": {"agree": 2, "disagree": 0}, "on_each_pair's_order": {"agree": 1, "disagree": 0}, "mean_difference": -0.155, "mean_absolute_difference_as_percent_of_the_mean_size": 16.9, "mean_absolute_difference_in_changes_between_members_as_percent_of_their_mean_size": 4.1}, "r²SCAN+rVV10 against HSE06": {"on_each_member's_sign": {"agree": 2, "disagree": 0}, "on_each_pair's_order": {"agree": 1, "disagree": 0}, "mean_difference": -0.155, "mean_absolute_difference_as_percent_of_the_mean_size": 16.9, "mean_absolute_difference_in_changes_between_members_as_percent_of_their_mean_size": 2.5}, "RPBE against HSE06": {"on_each_member's_sign": {"agree": 1, "disagree": 0, "too_close_to_tell": 1}, "on_each_pair's_order": {"agree": 1, "disagree": 0}, "mean_difference": -0.385, "mean_absolute_difference_as_percent_of_the_mean_size": 42.1, "mean_absolute_difference_in_changes_between_members_as_percent_of_their_mean_size": 12.4}}}, {"quantity": "the reverse barrier, in eV", "methods_and_checks": ["Plane-wave PAW DFT, with waves that fade out about a cutoff of 510 eV and end at 561, the one k-point (¼, ¼, ¼) and 0.01 eV of Gaussian smearing. A learned potential proposed each route, and r²SCAN and HSE06 each relaxed its ends and its elastic band, unless a member's note says otherwise. The other hybrids are single points on HSE06's path, and the other functionals on r²SCAN's. Each member has its own lowest route, so the partner atoms can differ, as well as what the series changes. A route has a start and an end. Each is this route's own local minimum, with the reactants or the products side by side, and their lowest form can lie well under it. Against 10 measured activation energies of H₂'s reaction with dangling bonds and of the H's loss, with zero-point terms, HSE06 was 0.35 eV off on average (16% of their size). That missed our marks, but beat predicting no change between like cases. The others' mean misses were: HISS 0.36 eV (17%), r²SCAN 0.39 eV (18%). At the Si and Ge of a channel, its barriers counted from H₂ in the gas were on average 0.33 eV too low (21%), and its energies to free an H atom 0.48 eV too high (18%). Some of the measured barriers count from H₂ dissolved in the oxide, which could move that first error by 0.1 eV (6%) either way. Those are all in Si, SiGe, SiC or SiO₂, and no other material's, passivant's or step's energy was checked."], "members": [{"member": "a dangling bond on Ge, backed by three Ge, at H107, 0.7 Å into the Ge from interface 2, the lower (001) face of Ge under HfO₂", "note": "In HSE06 and r²SCAN an atom over 5 Å away moves by over 0.4 Å between the ends, so the energies may include a change in the stack itself.", "HSE06": 1.66, "HISS": 1.74, "r²SCAN": 1.65, "r²SCAN+rVV10": 1.64, "RPBE": 1.79}, {"member": "a dangling bond on Ge, backed by two Ge and one O, at H105, 0.4 Å into the Ge from interface 2, the lower (001) face of Ge under HfO₂", "note": "In HSE06 and r²SCAN the program warned that an end may lie above its minimum, which would make the barrier from it too low. In HSE06 and r²SCAN an atom over 5 Å away moves by over 0.4 Å between the ends, so the energies may include a change in the stack itself. In HSE06 the path from the end has to climb at least 0.90 eV out of a well past the top, which is more than its barrier. So no rate is given that way. In HSE06 the path passes a well of at least 0.90 eV, so it is more than one step, and only one of its tops was climbed. In HSE06 the path dips at least 0.90 eV under its start on that side of the top, so the barrier from that dip is higher. In r²SCAN the path from the end has to climb at least 0.97 eV out of a well past the top, which is more than its barrier. So no rate is given that way. In r²SCAN the path passes a well of at least 0.97 eV, so it is more than one step, and only one of its tops was climbed. In r²SCAN the path dips at least 0.97 eV under its start on that side of the top, so the barrier from that dip is higher. The two paths differ in whether O116–Hf188, O150–Hf197 and Hf119–O192 change, so some of the functionals' spread may come from that.", "HSE06": 0.4, "HISS": 0.47, "r²SCAN": 0.38, "r²SCAN+rVV10": 0.37, "RPBE": 0.42}], "agreement": {"margin": 0.05, "all methods": {"on_each_member's_sign": {"agree": 2, "disagree": 0}, "on_each_pair's_order": {"agree": 1, "disagree": 0}}, "HISS against HSE06": {"on_each_member's_sign": {"agree": 2, "disagree": 0}, "on_each_pair's_order": {"agree": 1, "disagree": 0}, "mean_difference": 0.075, "mean_absolute_difference_as_percent_of_the_mean_size": 7.3, "mean_absolute_difference_in_changes_between_members_as_percent_of_their_mean_size": 0.8}, "r²SCAN against HSE06": {"on_each_member's_sign": {"agree": 2, "disagree": 0}, "on_each_pair's_order": {"agree": 1, "disagree": 0}, "mean_difference": -0.015, "mean_absolute_difference_as_percent_of_the_mean_size": 1.5, "mean_absolute_difference_in_changes_between_members_as_percent_of_their_mean_size": 0.8}, "r²SCAN+rVV10 against HSE06": {"on_each_member's_sign": {"agree": 2, "disagree": 0}, "on_each_pair's_order": {"agree": 1, "disagree": 0}, "mean_difference": -0.025, "mean_absolute_difference_as_percent_of_the_mean_size": 2.4, "mean_absolute_difference_in_changes_between_members_as_percent_of_their_mean_size": 0.8}, "RPBE against HSE06": {"on_each_member's_sign": {"agree": 2, "disagree": 0}, "on_each_pair's_order": {"agree": 1, "disagree": 0}, "mean_difference": 0.075, "mean_absolute_difference_as_percent_of_the_mean_size": 7.3, "mean_absolute_difference_in_changes_between_members_as_percent_of_their_mean_size": 8.7}}}, {"quantity": "the reaction energy, in eV", "methods_and_checks": ["Plane-wave PAW DFT, with waves that fade out about a cutoff of 510 eV and end at 561, the one k-point (¼, ¼, ¼) and 0.01 eV of Gaussian smearing. A learned potential proposed each route, and r²SCAN and HSE06 each relaxed its ends and its elastic band, unless a member's note says otherwise. The other hybrids are single points on HSE06's path, and the other functionals on r²SCAN's. Each member has its own lowest route, so the partner atoms can differ, as well as what the series changes. A route has a start and an end. Each is this route's own local minimum, with the reactants or the products side by side, and their lowest form can lie well under it. Against 10 measured activation energies of H₂'s reaction with dangling bonds and of the H's loss, with zero-point terms, HSE06 was 0.35 eV off on average (16% of their size). That missed our marks, but beat predicting no change between like cases. The others' mean misses were: HISS 0.36 eV (17%), r²SCAN 0.39 eV (18%). At the Si and Ge of a channel, its barriers counted from H₂ in the gas were on average 0.33 eV too low (21%), and its energies to free an H atom 0.48 eV too high (18%). Some of the measured barriers count from H₂ dissolved in the oxide, which could move that first error by 0.1 eV (6%) either way. Those are all in Si, SiGe, SiC or SiO₂, and no other material's, passivant's or step's energy was checked."], "members": [{"member": "a dangling bond on Ge, backed by three Ge, at H107, 0.7 Å into the Ge from interface 2, the lower (001) face of Ge under HfO₂", "note": "In HSE06 and r²SCAN an atom over 5 Å away moves by over 0.4 Å between the ends, so the energies may include a change in the stack itself.", "HSE06": -0.14, "HISS": -0.01, "r²SCAN": -0.25, "r²SCAN+rVV10": -0.26, "RPBE": -0.73}, {"member": "a dangling bond on Ge, backed by two Ge and one O, at H105, 0.4 Å into the Ge from interface 2, the lower (001) face of Ge under HfO₂", "note": "In HSE06 and r²SCAN the program warned that an end may lie above its minimum, which would make the barrier from it too low. In HSE06 and r²SCAN an atom over 5 Å away moves by over 0.4 Å between the ends, so the energies may include a change in the stack itself. In HSE06 the path from the end has to climb at least 0.90 eV out of a well past the top, which is more than its barrier. So no rate is given that way. In HSE06 the path passes a well of at least 0.90 eV, so it is more than one step, and only one of its tops was climbed. In HSE06 the path dips at least 0.90 eV under its start on that side of the top, so the barrier from that dip is higher. In r²SCAN the path from the end has to climb at least 0.97 eV out of a well past the top, which is more than its barrier. So no rate is given that way. In r²SCAN the path passes a well of at least 0.97 eV, so it is more than one step, and only one of its tops was climbed. In r²SCAN the path dips at least 0.97 eV under its start on that side of the top, so the barrier from that dip is higher. The two paths differ in whether O116–Hf188, O150–Hf197 and Hf119–O192 change, so some of the functionals' spread may come from that.", "HSE06": -0.09, "HISS": 0.0, "r²SCAN": -0.25, "r²SCAN+rVV10": -0.22, "RPBE": -0.42}], "agreement": {"margin": 0.05, "all methods": {"on_each_member's_sign": {"agree": 0, "disagree": 0, "too_close_to_tell": 2}, "on_each_pair's_order": {"agree": 0, "disagree": 0, "too_close_to_tell": 1}}, "HISS against HSE06": {"on_each_member's_sign": {"agree": 0, "disagree": 0, "too_close_to_tell": 2}, "on_each_pair's_order": {"agree": 0, "disagree": 0, "too_close_to_tell": 1}, "mean_difference": 0.11, "mean_absolute_difference_as_percent_of_the_mean_size": 95.7, "mean_absolute_difference_in_changes_between_members_as_percent_of_their_mean_size": 80.0}, "r²SCAN against HSE06": {"on_each_member's_sign": {"agree": 2, "disagree": 0}, "on_each_pair's_order": {"agree": 0, "disagree": 0, "too_close_to_tell": 1}, "mean_difference": -0.135, "mean_absolute_difference_as_percent_of_the_mean_size": 117.4, "mean_absolute_difference_in_changes_between_members_as_percent_of_their_mean_size": 100.0}, "r²SCAN+rVV10 against HSE06": {"on_each_member's_sign": {"agree": 2, "disagree": 0}, "on_each_pair's_order": {"agree": 0, "disagree": 0, "too_close_to_tell": 1}, "mean_difference": -0.125, "mean_absolute_difference_as_percent_of_the_mean_size": 108.7, "mean_absolute_difference_in_changes_between_members_as_percent_of_their_mean_size": 20.0}, "RPBE against HSE06": {"on_each_member's_sign": {"agree": 2, "disagree": 0}, "on_each_pair's_order": {"agree": 0, "disagree": 0, "too_close_to_tell": 1}, "mean_difference": -0.46, "mean_absolute_difference_as_percent_of_the_mean_size": 400.0, "mean_absolute_difference_in_changes_between_members_as_percent_of_their_mean_size": 520.0}}}, {"quantity": "the top's height over the separated reactants, with the site neutral, any molecule in the gas and any carrier at the band edge of Ge, in eV", "methods_and_checks": ["Plane-wave PAW DFT, with waves that fade out about a cutoff of 510 eV and end at 561, the one k-point (¼, ¼, ¼) and 0.01 eV of Gaussian smearing. A learned potential proposed each route, and r²SCAN and HSE06 each relaxed its ends and its elastic band, unless a member's note says otherwise. The other hybrids are single points on HSE06's path, and the other functionals on r²SCAN's. Each member has its own lowest route, so the partner atoms can differ, as well as what the series changes. A route has a start and an end. Each is this route's own local minimum, with the reactants or the products side by side, and their lowest form can lie well under it. Against 10 measured activation energies of H₂'s reaction with dangling bonds and of the H's loss, with zero-point terms, HSE06 was 0.35 eV off on average (16% of their size). That missed our marks, but beat predicting no change between like cases. The others' mean misses were: HISS 0.36 eV (17%), r²SCAN 0.39 eV (18%). At the Si and Ge of a channel, its barriers counted from H₂ in the gas were on average 0.33 eV too low (21%), and its energies to free an H atom 0.48 eV too high (18%). Some of the measured barriers count from H₂ dissolved in the oxide, which could move that first error by 0.1 eV (6%) either way. Those are all in Si, SiGe, SiC or SiO₂, and no other material's, passivant's or step's energy was checked."], "members": [{"member": "a dangling bond on Ge, backed by three Ge, at H107, 0.7 Å into the Ge from interface 2, the lower (001) face of Ge under HfO₂", "note": "In HSE06 and r²SCAN an atom over 5 Å away moves by over 0.4 Å between the ends, so the energies may include a change in the stack itself.", "HSE06": 1.38, "HISS": 1.41, "r²SCAN": 1.03, "r²SCAN+rVV10": 0.78, "RPBE": 1.81}, {"member": "a dangling bond on Ge, backed by two Ge and one O, at H105, 0.4 Å into the Ge from interface 2, the lower (001) face of Ge under HfO₂", "note": "In HSE06 and r²SCAN the program warned that an end may lie above its minimum, which would make the barrier from it too low. In HSE06 and r²SCAN an atom over 5 Å away moves by over 0.4 Å between the ends, so the energies may include a change in the stack itself. In HSE06 the path from the end has to climb at least 0.90 eV out of a well past the top, which is more than its barrier. So no rate is given that way. In HSE06 the path passes a well of at least 0.90 eV, so it is more than one step, and only one of its tops was climbed. In HSE06 the path dips at least 0.90 eV under its start on that side of the top, so the barrier from that dip is higher. In r²SCAN the path from the end has to climb at least 0.97 eV out of a well past the top, which is more than its barrier. So no rate is given that way. In r²SCAN the path passes a well of at least 0.97 eV, so it is more than one step, and only one of its tops was climbed. In r²SCAN the path dips at least 0.97 eV under its start on that side of the top, so the barrier from that dip is higher. The two paths differ in whether O116–Hf188, O150–Hf197 and Hf119–O192 change, so some of the functionals' spread may come from that.", "HSE06": 0.44, "HISS": 0.43, "r²SCAN": 0.11, "r²SCAN+rVV10": -0.12, "RPBE": 0.97}], "agreement": {"margin": 0.05, "all methods": {"on_each_member's_sign": {"agree": 1, "disagree": 1}, "on_each_pair's_order": {"agree": 1, "disagree": 0}}, "HISS against HSE06": {"on_each_member's_sign": {"agree": 2, "disagree": 0}, "on_each_pair's_order": {"agree": 1, "disagree": 0}, "mean_difference": 0.01, "mean_absolute_difference_as_percent_of_the_mean_size": 2.2, "mean_absolute_difference_in_changes_between_members_as_percent_of_their_mean_size": 4.3}, "r²SCAN against HSE06": {"on_each_member's_sign": {"agree": 2, "disagree": 0}, "on_each_pair's_order": {"agree": 1, "disagree": 0}, "mean_difference": -0.34, "mean_absolute_difference_as_percent_of_the_mean_size": 37.4, "mean_absolute_difference_in_changes_between_members_as_percent_of_their_mean_size": 2.1}, "r²SCAN+rVV10 against HSE06": {"on_each_member's_sign": {"agree": 1, "disagree": 1}, "on_each_pair's_order": {"agree": 1, "disagree": 0}, "mean_difference": -0.58, "mean_absolute_difference_as_percent_of_the_mean_size": 63.7, "mean_absolute_difference_in_changes_between_members_as_percent_of_their_mean_size": 4.3}, "RPBE against HSE06": {"on_each_member's_sign": {"agree": 2, "disagree": 0}, "on_each_pair's_order": {"agree": 1, "disagree": 0}, "mean_difference": 0.48, "mean_absolute_difference_as_percent_of_the_mean_size": 52.7, "mean_absolute_difference_in_changes_between_members_as_percent_of_their_mean_size": 10.6}}}]}